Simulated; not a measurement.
{"formula": "BaCa(CO3)2", "space_group": "P321", "property": "point defect", "of": {"defect": "interstitial Ca"}, "method": {"name": "r²SCAN supercell at one k-point, searched from several starting structures in PBEsol, relaxed in VASP, given its energies by single points in our DFT code, corrected for its size, and set against HSE06's band edges", "program": "VASP 6.6.1 for the supercells' structures, with our DFT code for their energies, our DFT code for the band edges and the permittivity, and pydefect 0.10.1 for the correction", "known_error": "This sort of defect wasn't checked systematically, but donors' levels deeper than 0.1 eV were 0.4 eV from measured ones on average, and anion vacancies' 0.6 eV; formation energies were 0.5 eV off for Schottky and Frenkel pairs, nearly all in halides, and a like calculation of neutral oxygen vacancies was 0.8 eV off. All those tests but the oxygen vacancies' had VASP's energies for the supercells, and not our DFT code's. The cells weren't relaxed again in our DFT code, which would usually change the energies only slightly."}, "notes": ["Charges from +2 to 0 were calculated, in a supercell of 90 atoms whose images lie 10.6 Å apart. There, at one mean-value k-point, away from Γ, VASP relaxed eight defect structures with PBEsol, and then, with r²SCAN, the best at each charge that the defect held. A relaxation stops, often at its first step in the second functional, once it is predicted to gain under 4 meV more in the first or 8 meV in the second, and that gain is counted. One that runs out of steps may have up to 50 meV left. The size correction (after Kumagai and Oba) uses a static permittivity of 7.0 to 7.9 by axis.", "Only its likeliest places were calculated, so a lower one may have been missed. Only the nearest neighbours are listed, so longer bonds may be left out. HSE06 often makes so wide a gap too narrow, by a few tenths of an eV or, in the widest, by over 2 eV, so levels may lie further from one edge or both than is given, and one just inside the true gap may be missed. The edges' error also passes into the formation energies of charged states, and of those with a shallow or localised carrier.", "The remaining notes are on the crystal's structure and ground state.", "The gap in r²SCAN is typically 20 to 30% too narrow, by our tests."], "caution": "Some of these results are doubtful; see the notes after them.", "values": {"host_band_gap_eV": 6.1, "stable_charges": [2, 0], "further_charges_may_be_stable": true, "transition_levels": [{"charges": "+2/0", "above_valence_band_eV": 3.86, "below_conduction_band_eV": 2.24}], "formation_energy_with_fermi_level_at_valence_band_top_eV": {"+2": -3.84, "+1": 0.61, "0": 3.88}, "formation_energy_with_fermi_level_in_mid_gap_eV": 2.26, "growth_for_these_energies": {"favours_the_defect": "most", "chemical_potentials_from_elements_at_0_K_eV": {"Ca": -3.57}, "in_equilibrium_with": ["elemental C", "solid CaCO₃ from the Materials Project", "solid CaO from the Materials Project"]}, "opposite_growth": {"chemical_potentials_from_elements_at_0_K_eV": {"Ca": -6.97}, "in_equilibrium_with": ["O₂ gas at 1000 K and 1 bar", "solid CaCO₃ from the Materials Project", "solid CO₂ from the Materials Project"], "adds_to_formation_energy_eV": 3.4}}, "structure": {"cell": {"a": 8.69, "c": 6.125}, "sites": [["Ba", "3e", 0.3122, 0, 0], ["Ca", "3f", 0.6387, 0, 0.5], ["C", "2c", 0, 0, 0.2656], ["C", "2d", "1/3", "2/3", 0.1833], ["C", "2d", "1/3", "2/3", 0.6439], ["O", "6g", 0.0051, 0.8547, 0.2593], ["O", "6g", 0.1791, 0.6539, 0.1807], ["O", "6g", 0.1902, 0.5139, 0.6401]], "relaxed_in": "r²SCAN", "starting_structure": "a measured one from the Crystallography Open Database"}, "ground_state": {"method": "r²SCAN", "program": "our DFT code", "energy_above_hull_meV_per_atom": 0, "magnetic_order": "none"}, "notes_on_the_results": {"notes": ["Aligned by the mean electrostatic potential, HSE06's valence-band top lies 0.88 eV below r²SCAN's, and its conduction-band bottom 0.47 eV above r²SCAN's, whose gap is 4.75 eV with the supercell's settings. Unless it is said below, a deep level stays put while those edges move, so its depth changes by that edge's shift.", "The formation energies and levels are from single points in our DFT code with r²SCAN, at the same k-point, on the structures that VASP relaxed: the perfect cell's and the defect's at charges of +2, +1 and 0. The elements' energies are our DFT code's too, as the chemical potentials are. The structures, the spins and the orbitals that decide which states count are VASP's. So are r²SCAN's own gap and band edges above.", "The level (+2/0) takes more than one electron at once (negative U), and there the charge +1 lies 0.60 eV higher.", "At a charge of +2, it has 7 O at 2.21 to 2.55 Å. At a charge of 0, it has 6 O at 2.22 to 2.37 Å and 2 C at 2.46 Å.", "From its element at 0 K, whatever else that would form, it costs 3.57 eV less.", "No run was made at a negative charge, since the search stops where PBEsol shows no level of the defect's own for more electrons, so such a state isn't ruled out.", "O₂ is taken as no richer than at 1000 K and 1 bar, and all else is at 0 K. With the Fermi level less than 1.92 eV above the valence-band top its energy is below zero, so it would form until it had pushed the Fermi level back.", "Another form of this crystal is 3 meV per atom lower, so this one may be unstable to a distortion that this supercell can't hold."]}, "run_times": {"this_property": ["Our DFT code, r²SCAN single point (30 atoms, 36 k-points): 22 s on 4 vCPUs (AMD EPYC).", "Our DFT code, HSE06 single point (30 atoms, 18 k-points): 71 s on 16 vCPUs (AMD EPYC).", "Our DFT code, r²SCAN single point with band energies (30 atoms, 60 k-points, bands at 4 k-points): 23 s on 4 vCPUs (AMD EPYC).", "Our DFT code, r²SCAN DFPT Γ-point phonons, permittivity and Born charges with their ground state (30 atoms, 36 k-points, further k-points of its own for the field's response): 93 s on 16 vCPUs (AMD EPYC).", "pydefect, finite-size charge corrections, 8 runs: 2 s each on 4 vCPUs (Intel Xeon), summing to 16 s.", "Our DFT code, r²SCAN single point, 4 runs (1 k-point): from 31 s (91 atoms) to 58 s (91 atoms, spin-polarised, charged cell) on 4 vCPUs (Intel Xeon), summing to 2.6 min.", "Its runs, timed or not, include those on the perfect crystal, and any on an element, but not those behind its hull of competing phases."]}}